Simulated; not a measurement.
{"material": "amorphous TiO₂ on InGaAs₂", "family": "amorphous insulators on silicon, germanium and other cubic channels", "design": {"channel": "InGaAs2", "host": "Ti", "guest": null, "share": 0.5, "nitrogen": 0}, "what": "one periodic stack of amorphous TiO₂ and InGaAs₂(001), with two interfaces", "formula": "Ga24In24Ti48As40O108", "method": "A stack is periodic, with two abrupt interfaces on InGaAs₂(001), and has no native oxide, interlayer, hydrogen or fixed charge. Both of the channel's faces end in Ga and In. The insulator has just enough extra anions to take the electrons of the faces' cut bonds. The channel is an unstrained, ordered cell of eight atoms, and not a random alloy. The insulator was melted and quenched between the faces by the learned potential PET-MAD, with every mass set to 25 u, under restraints that keep the channel whole, its back bonds free of anions, the anions apart and the film unpolarised. Then r²SCAN relaxed it for up to about eight steps at one k-point, with the channel's inner planes held, and lined up the two sides by the potentials at their atoms. The insulator's edges are medians over 6 cells of the glass alone, which PET-MAD quenched and r²SCAN relaxed. They are from PBE0 with 1/ε∞ of exact exchange, in one snapshot of PET-MAD's zero-point and 300 K vibrations. The channel's edges are HSE06's at r²SCAN's lattice, with the valence edge raised as spin–orbit coupling raises r²SCAN's. The code is our DFT code, but for the channel's lattice and spin–orbit shift and the glass's ε∞, which are VASP's.", "check_against_measurements": {"summary": "This method failed its check, against internal photoemission from one group on 12 channels and photoemission from seven groups on silicon. Between channels, a change in the insulator's conduction edge over the channel's valence edge was 0.68 eV off (root mean square), where 0.5 was allowed and predicting no change gives 0.70. A change of insulator was 0.69 eV off for electrons, against 0.64, and 0.87 for holes, against 0.92. Without silica, both were about twice as far off as predicting no change. Against internal photoemission, the conduction edges of insulators other than silica lay 0.5 eV too low on silicon, on average, and 0.5 eV too high on germanium. Barriers for holes were 0.7 eV too high on average, and Al₂O₃'s and HfO₂'s on silicon 0.9 to 2.3 eV too high. Nine of the alloy channels weren't compared, SiGe among them. The channel's gap, which the barrier for electrons subtracts, is unchecked, as are the density, the permittivity and the bonds.", "properties": {}}, "caveats": ["The potential feels no long-range field, and it sets where the ions near the interface end up, and so the interface's dipole. Melting eight pairs again in r²SCAN moved their mean barriers by up to 0.7 eV, and the standard errors leave that out.", "A stack has a gap if r²SCAN gives it over 0.3 eV at its one k-point. The others are averaged in, and the mean is unsound if they are the majority.", "By our own rule, a cell is partly crystallised if its cations' strongest Bragg peak is over half a perfect crystal's. Glassy ones have 0.15 to 0.4 of it, and some lie between.", "The hybrid's gaps of these glasses can miss those of real films by about 2 eV either way. Silica's is 9.9 eV against a measured 8.9 (Afanas'ev and Stesmans, 2000)."], "this_stack": {"electron_barrier_ev": 1.092, "hole_barrier_ev": 3.047, "r2scan_gap_at_one_k_point_ev": 1.043}, "mean_of_all_stacks": {"electron_barrier_ev": 1.386, "hole_barrier_ev": 2.753, "percent_with_a_gap": 100.0}, "partly_crystallised": false, "strongest_bragg_peak_of_the_cations": 0.171, "mean_atom_of_the_channel_faces": {"bonds_to_insulator_anions": 2.188, "bonds_to_insulator_cations": 0.25, "bonds_along_the_face": 0.0, "share_with_under_four_bonds": 0.0}, "largest_force_left_ev_angstrom": 0.125, "quench_ps": 13.8, "structure_from_learned_potential": {"lattice_angstrom": [[11.782, 0.0, 0.0], [0.0, 11.782, 0.0], [0.0, 0.0, 32.301]], "sites_fractional": [["Ga", 0.9989, 0.9997, 0.4552], ["In", 0.2631, 0.263, 0.4552], ["Ga", 0.003, 0.4779, 0.4498], ["In", 0.2112, 0.7003, 0.456], ["Ga", 0.5292, 0.9841, 0.4616], ["In", 0.7877, 0.2853, 0.4654], ["Ga", 0.4961, 0.4801, 0.4574], ["In", 0.7277, 0.7106, 0.4482], ["As", 0.1183, 0.3598, 0.4043], ["As", 0.3974, 0.1173, 0.4175], ["As", 0.1123, 0.867, 0.4114], ["As", 0.3842, 0.6213, 0.4122], ["As", 0.6182, 0.3615, 0.4136], ["As", 0.8806, 0.1325, 0.4132], ["As", 0.6124, 0.864, 0.4076], ["As", 0.8939, 0.6215, 0.4081], ["Ga", 0.9937, 0.2427, 0.3631], ["In", 0.2514, 0.9986, 0.3683], ["Ga", 0.9988, 0.7535, 0.3635], ["In", 0.251, 0.5, 0.3644], ["Ga", 0.5007, 0.2454, 0.3666], ["In", 0.7496, 0.0023, 0.3665], ["Ga", 0.4908, 0.7464, 0.3638], ["In", 0.7464, 0.4949, 0.3663], ["As", 0.1151, 0.125, 0.3191], ["As", 0.385, 0.375, 0.3191], ["As", 0.1151, 0.625, 0.3191], ["As", 0.385, 0.875, 0.3191], ["As", 0.6151, 0.125, 0.3191], ["As", 0.885, 0.375, 0.3191], ["As", 0.6151, 0.625, 0.3191], ["As", 0.885, 0.875, 0.3191], ["Ga", 0.0, 0.0, 0.2736], ["In", 0.25, 0.25, 0.2736], ["Ga", 0.0, 0.5, 0.2736], ["In", 0.25, 0.75, 0.2736], ["Ga", 0.5, 0.0, 0.2736], ["In", 0.75, 0.25, 0.2736], ["Ga", 0.5, 0.5, 0.2736], ["In", 0.75, 0.75, 0.2736], ["As", 0.1151, 0.375, 0.228], ["As", 0.385, 0.125, 0.228], ["As", 0.1151, 0.875, 0.228], ["As", 0.385, 0.625, 0.228], ["As", 0.6151, 0.375, 0.228], ["As", 0.885, 0.125, 0.228], ["As", 0.6151, 0.875, 0.228], ["As", 0.885, 0.625, 0.228], ["Ga", 0.0, 0.25, 0.1824], ["In", 0.25, 0.0, 0.1824], ["Ga", 0.0, 0.75, 0.1824], ["In", 0.25, 0.5, 0.1824], ["Ga", 0.5, 0.25, 0.1824], ["In", 0.75, 0.0, 0.1824], ["Ga", 0.5, 0.75, 0.1824], ["In", 0.75, 0.5, 0.1824], ["As", 0.1151, 0.125, 0.1368], ["As", 0.385, 0.375, 0.1368], ["As", 0.1151, 0.625, 0.1368], ["As", 0.385, 0.875, 0.1368], ["As", 0.6151, 0.125, 0.1368], ["As", 0.885, 0.375, 0.1368], ["As", 0.6151, 0.625, 0.1368], ["As", 0.885, 0.875, 0.1368], ["Ga", 0.9958, 0.9999, 0.0915], ["In", 0.2428, 0.2546, 0.0923], ["Ga", 0.9976, 0.4997, 0.0909], ["In", 0.2519, 0.7496, 0.0902], ["Ga", 0.5073, 0.9928, 0.0907], ["In", 0.7493, 0.2521, 0.0903], ["Ga", 0.4994, 0.502, 0.0939], ["In", 0.7484, 0.7588, 0.0871], ["As", 0.1104, 0.3737, 0.044], ["As", 0.376, 0.115, 0.053], ["As", 0.1096, 0.8743, 0.0468], ["As", 0.4008, 0.6295, 0.0471], ["As", 0.6062, 0.3786, 0.0484], ["As", 0.8871, 0.1278, 0.0443], ["As", 0.6227, 0.8909, 0.0367], ["As", 0.8858, 0.6229, 0.0452], ["Ga", 0.0254, 0.2234, 0.9986], ["In", 0.2419, 0.0058, 0.0048], ["Ga", 0.0269, 0.7239, 0.0031], ["In", 0.2634, 0.4986, 0.0083], ["Ga", 0.4685, 0.2581, 0.0126], ["In", 0.7553, 0.035, 0.9877], ["Ga", 0.5369, 0.7275, 0.9965], ["In", 0.7344, 0.5102, 0.0028], ["Ti", 0.6073, 0.4999, 0.6327], ["O", 0.5323, 0.1018, 0.89], ["O", 0.2622, 0.9108, 0.954], ["O", 0.4483, 0.7655, 0.9531], ["O", 0.3058, 0.7252, 0.6034], ["O", 0.0464, 0.0055, 0.905], ["Ti", 0.1267, 0.1411, 0.9169], ["O", 0.6591, 0.4426, 0.8159], ["O", 0.9055, 0.8877, 0.721], ["Ti", 0.3691, 0.41, 0.7764], ["O", 0.178, 0.3093, 0.5114], ["O", 0.0174, 0.7434, 0.9451], ["O", 0.2572, 0.3399, 0.6634], ["O", 0.824, 0.8196, 0.8907], ["O", 0.0576, 0.3621, 0.8158], ["O", 0.8475, 0.0625, 0.5707], ["Ti", 0.8392, 0.2954, 0.9292], ["Ti", 0.5246, 0.2177, 0.6308], ["O", 0.0838, 0.5803, 0.8162], ["O", 0.7143, 0.0251, 0.6518], ["Ti", 0.1947, 0.7307, 0.5508], ["Ti", 0.9222, 0.816, 0.6695], ["O", 0.0563, 0.5285, 0.897], ["O", 0.1026, 0.1495, 0.8529], ["O", 0.1419, 0.6223, 0.9883], ["O", 0.5955, 0.1815, 0.6877], ["O", 0.2828, 0.4546, 0.7352], ["O", 0.4881, 0.708, 0.7167], ["O", 0.6253, 0.4561, 0.5809], ["Ti", 0.3217, 0.3564, 0.9302], ["Ti", 0.5407, 0.6255, 0.7615], ["O", 0.439, 0.3156, 0.5996], ["O", 0.4919, 0.071, 0.6023], ["Ti", 0.2419, 0.4773, 0.514], ["Ti", 0.977, 0.5017, 0.8495], ["O", 0.3861, 0.948, 0.7596], ["Ti", 0.7294, 0.167, 0.7735], ["Ti", 0.3935, 0.0577, 0.8718], ["O", 0.6551, 0.2334, 0.5989], ["O", 0.831, 0.8287, 0.5695], ["O", 0.4567, 0.3211, 0.9112], ["O", 0.536, 0.7648, 0.787], ["O", 0.9458, 0.9609, 0.6386], ["O", 0.0116, 0.4808, 0.6596], ["O", 0.2785, 0.11, 0.9058], ["O", 0.1565, 0.8669, 0.5833], ["Ti", 0.9461, 0.8679, 0.9204], ["O", 0.2695, 0.5023, 0.9395], ["O", 0.4603, 0.2892, 0.7536], ["O", 0.1483, 0.7926, 0.5052], ["Ti", 0.7841, 0.9503, 0.608], ["O", 0.0927, 0.5786, 0.7273], ["O", 0.7003, 0.799, 0.5013], ["O", 0.7224, 0.2755, 0.5268], ["O", 0.0948, 0.6264, 0.5742], ["Ti", 0.4325, 0.9782, 0.6449], ["O", 0.0794, 0.7527, 0.6556], ["O", 0.8724, 0.6129, 0.851], ["O", 0.9101, 0.2228, 0.6206], ["O", 0.1006, 0.0044, 0.7399], ["O", 0.8627, 0.4191, 0.8034], ["Ti", 0.8745, 0.7664, 0.8407], ["O", 0.6119, 0.5929, 0.4747], ["O", 0.5385, 0.3728, 0.6642], ["O", 0.8677, 0.6851, 0.7029], ["O", 0.5401, 0.4307, 0.5136], ["Ti", 0.7652, 0.9205, 0.5194], ["Ti", 0.5867, 0.2156, 0.9212], ["O", 0.5045, 0.1887, 0.5303], ["O", 0.1905, 0.7856, 0.7633], ["Ti", 0.0825, 0.6699, 0.772], ["O", 0.4494, 0.9588, 0.5114], ["Ti", 0.6591, 0.0307, 0.7017], ["Ti", 0.1602, 0.4608, 0.6987], ["O", 0.5449, 0.1815, 0.9728], ["O", 0.7715, 0.8286, 0.804], ["O", 0.7906, 0.0659, 0.7345], ["Ti", 0.5404, 0.0396, 0.5438], ["Ti", 0.5135, 0.8462, 0.7401], ["Ti", 0.073, 0.6045, 0.6284], ["O", 0.711, 0.303, 0.7483], ["O", 0.6313, 0.6575, 0.622], ["O", 0.9501, 0.0022, 0.8042], ["O", 0.5113, 0.6732, 0.5524], ["O", 0.6707, 0.8714, 0.7299], ["Ti", 0.0791, 0.1945, 0.5277], ["Ti", 0.9721, 0.3433, 0.7629], ["Ti", 0.7841, 0.6988, 0.5968], ["Ti", 0.4708, 0.6997, 0.6048], ["O", 0.889, 0.3736, 0.8794], ["O", 0.3878, 0.1181, 0.818], ["Ti", 0.1456, 0.6174, 0.929], ["Ti", 0.1658, 0.2896, 0.8437], ["O", 0.2107, 0.5432, 0.6487], ["Ti", 0.2093, 0.8255, 0.6305], ["Ti", 0.5759, 0.3241, 0.7163], ["O", 0.2868, 0.9346, 0.6579], ["Ti", 0.755, 0.3524, 0.8461], ["O", 0.2903, 0.1472, 0.7371], ["O", 0.0852, 0.3408, 0.7253], ["O", 0.2346, 0.7138, 0.903], ["O", 0.3927, 0.909, 0.8776], ["O", 0.745, 0.1625, 0.941], ["Ti", 0.8754, 0.5369, 0.6809], ["O", 0.4429, 0.5489, 0.6277], ["Ti", 0.8234, 0.2125, 0.5727], ["O", 0.5087, 0.9694, 0.6946], ["Ti", 0.2511, 0.1911, 0.6829], ["O", 0.6528, 0.0325, 0.497], ["Ti", 0.6156, 0.5728, 0.532], ["O", 0.1461, 0.1351, 0.976], ["O", 0.6616, 0.9556, 0.5709], ["O", 0.6447, 0.6355, 0.978], ["O", 0.2907, 0.6226, 0.522], ["O", 0.8247, 0.3899, 0.9697], ["Ti", 0.0134, 0.1055, 0.6232], ["O", 0.7501, 0.2057, 0.827], ["O", 0.7831, 0.8175, 0.6441], ["O", 0.5892, 0.0977, 0.7643], ["O", 0.8883, 0.9416, 0.4882], ["O", 0.2628, 0.443, 0.5724], ["O", 0.8733, 0.4509, 0.7296], ["O", 0.9425, 0.7318, 0.7807], ["O", 0.3805, 0.1455, 0.6593], ["O", 0.9289, 0.1983, 0.7626], ["Ti", 0.0615, 0.9854, 0.8442], ["Ti", 0.2238, 0.9317, 0.765], ["Ti", 0.3305, 0.4322, 0.6197], ["O", 0.1859, 0.3063, 0.9007], ["O", 0.747, 0.4849, 0.6583], ["O", 0.0904, 0.0981, 0.4852], ["O", 0.0132, 0.8392, 0.8575], ["O", 0.1171, 0.1325, 0.6637], ["Ti", 0.3396, 0.8206, 0.9215], ["O", 0.7152, 0.632, 0.7643], ["O", 0.2937, 0.3395, 0.8185], ["O", 0.3454, 0.4238, 0.4756], ["Ti", 0.9531, 0.0319, 0.7504], ["O", 0.4846, 0.8463, 0.6226], ["O", 0.9055, 0.6409, 0.6258], ["Ti", 0.4228, 0.1136, 0.7654], ["O", 0.7554, 0.6136, 0.551], ["O", 0.1246, 0.5408, 0.4797], ["Ti", 0.581, 0.3108, 0.5483], ["O", 0.8832, 0.4237, 0.4764], ["O", 0.3455, 0.3305, 0.9858], ["O", 0.5969, 0.4776, 0.7344], ["O", 0.6889, 0.3273, 0.8979], ["Ti", 0.7987, 0.7767, 0.7528], ["O", 0.9842, 0.2306, 0.942], ["O", 0.4372, 0.5416, 0.7904], ["O", 0.1956, 0.9613, 0.819], ["O", 0.8788, 0.9312, 0.9627], ["O", 0.9369, 0.2488, 0.5354], ["Ti", 0.7377, 0.4743, 0.7678], ["O", 0.1011, 0.1244, 0.5779]]}, "structure_after_r2scan": {"lattice_angstrom": [[11.782, 0.0, 0.0], [0.0, 11.782, 0.0], [0.0, 0.0, 32.301]], "sites_fractional": [["Ga", 0.0003, 0.9999, 0.4524], ["In", 0.2599, 0.2605, 0.4541], ["Ga", 0.0038, 0.4801, 0.4492], ["In", 0.2097, 0.7, 0.4533], ["Ga", 0.532, 0.9872, 0.4616], ["In", 0.7943, 0.2844, 0.4666], ["Ga", 0.4952, 0.4789, 0.4577], ["In", 0.729, 0.7116, 0.4484], ["As", 0.1175, 0.3596, 0.4039], ["As", 0.3995, 0.1191, 0.4176], ["As", 0.1125, 0.8663, 0.4099], ["As", 0.3858, 0.6218, 0.4126], ["As", 0.6206, 0.3593, 0.415], ["As", 0.8811, 0.1335, 0.4124], ["As", 0.6122, 0.8641, 0.4078], ["As", 0.8954, 0.6244, 0.4082], ["Ga", 0.9938, 0.243, 0.3625], ["In", 0.2535, 0.0001, 0.3684], ["Ga", 0.999, 0.7533, 0.3625], ["In", 0.2519, 0.5002, 0.3647], ["Ga", 0.5022, 0.2473, 0.3667], ["In", 0.7499, 0.002, 0.3666], ["Ga", 0.4908, 0.746, 0.3637], ["In", 0.7469, 0.4949, 0.3671], ["As", 0.1151, 0.125, 0.3191], ["As", 0.385, 0.375, 0.3191], ["As", 0.1151, 0.625, 0.3191], ["As", 0.385, 0.875, 0.3191], ["As", 0.6151, 0.125, 0.3191], ["As", 0.885, 0.375, 0.3191], ["As", 0.6151, 0.625, 0.3191], ["As", 0.885, 0.875, 0.3191], ["Ga", 0.0, 0.0, 0.2736], ["In", 0.25, 0.25, 0.2736], ["Ga", 0.0, 0.5, 0.2736], ["In", 0.25, 0.75, 0.2736], ["Ga", 0.5, 0.0, 0.2736], ["In", 0.75, 0.25, 0.2736], ["Ga", 0.5, 0.5, 0.2736], ["In", 0.75, 0.75, 0.2736], ["As", 0.1151, 0.375, 0.228], ["As", 0.385, 0.125, 0.228], ["As", 0.1151, 0.875, 0.228], ["As", 0.385, 0.625, 0.228], ["As", 0.6151, 0.375, 0.228], ["As", 0.885, 0.125, 0.228], ["As", 0.6151, 0.875, 0.228], ["As", 0.885, 0.625, 0.228], ["Ga", 0.0, 0.25, 0.1824], ["In", 0.25, 0.0, 0.1824], ["Ga", 0.0, 0.75, 0.1824], ["In", 0.25, 0.5, 0.1824], ["Ga", 0.5, 0.25, 0.1824], ["In", 0.75, 0.0, 0.1824], ["Ga", 0.5, 0.75, 0.1824], ["In", 0.75, 0.5, 0.1824], ["As", 0.1151, 0.125, 0.1368], ["As", 0.385, 0.375, 0.1368], ["As", 0.1151, 0.625, 0.1368], ["As", 0.385, 0.875, 0.1368], ["As", 0.6151, 0.125, 0.1368], ["As", 0.885, 0.375, 0.1368], ["As", 0.6151, 0.625, 0.1368], ["As", 0.885, 0.875, 0.1368], ["Ga", 0.9969, 0.9998, 0.0912], ["In", 0.2439, 0.2533, 0.0923], ["Ga", 0.9982, 0.4998, 0.0907], ["In", 0.2523, 0.7495, 0.0904], ["Ga", 0.5088, 0.992, 0.0905], ["In", 0.7507, 0.2512, 0.0906], ["Ga", 0.4992, 0.5029, 0.0935], ["In", 0.7489, 0.7589, 0.0873], ["As", 0.1127, 0.3743, 0.0435], ["As", 0.3789, 0.1154, 0.0524], ["As", 0.1108, 0.8744, 0.046], ["As", 0.4028, 0.633, 0.0462], ["As", 0.609, 0.3793, 0.0485], ["As", 0.8908, 0.1301, 0.0438], ["As", 0.6251, 0.8907, 0.0357], ["As", 0.8889, 0.6255, 0.0445], ["Ga", 0.0286, 0.2263, 0.9979], ["In", 0.2455, 0.0047, 0.0043], ["Ga", 0.0303, 0.7257, 0.0014], ["In", 0.2658, 0.5001, 0.0085], ["Ga", 0.4725, 0.2588, 0.0128], ["In", 0.7594, 0.0377, 0.9875], ["Ga", 0.5399, 0.7262, 0.9951], ["In", 0.7367, 0.512, 0.0034], ["Ti", 0.608, 0.5047, 0.6327], ["O", 0.5432, 0.105, 0.8901], ["O", 0.2684, 0.9137, 0.9521], ["O", 0.457, 0.7703, 0.9506], ["O", 0.3078, 0.7259, 0.6014], ["O", 0.0543, 0.0131, 0.9032], ["Ti", 0.1345, 0.1488, 0.9175], ["O", 0.6635, 0.4549, 0.8165], ["O", 0.9071, 0.8983, 0.7205], ["Ti", 0.3751, 0.4206, 0.7759], ["O", 0.1717, 0.3088, 0.5103], ["O", 0.0273, 0.7509, 0.9433], ["O", 0.2626, 0.3454, 0.6645], ["O", 0.834, 0.8326, 0.8897], ["O", 0.0599, 0.3724, 0.8167], ["O", 0.8359, 0.0611, 0.567], ["Ti", 0.8454, 0.3007, 0.9291], ["Ti", 0.5274, 0.2197, 0.631], ["O", 0.0892, 0.5911, 0.8143], ["O", 0.7176, 0.0255, 0.652], ["Ti", 0.2022, 0.7276, 0.5504], ["Ti", 0.9276, 0.8301, 0.6695], ["O", 0.0672, 0.5346, 0.8954], ["O", 0.1095, 0.1593, 0.8518], ["O", 0.1454, 0.6241, 0.9871], ["O", 0.5991, 0.1881, 0.687], ["O", 0.2907, 0.4657, 0.7343], ["O", 0.4887, 0.7165, 0.7193], ["O", 0.6316, 0.4589, 0.5817], ["Ti", 0.3311, 0.3629, 0.9302], ["Ti", 0.5425, 0.634, 0.7637], ["O", 0.4451, 0.3198, 0.5987], ["O", 0.4919, 0.0736, 0.6026], ["Ti", 0.2417, 0.4742, 0.5132], ["Ti", 0.9842, 0.5122, 0.8492], ["O", 0.3925, 0.9561, 0.7608], ["Ti", 0.732, 0.1776, 0.7736], ["Ti", 0.4024, 0.0659, 0.873], ["O", 0.6556, 0.231, 0.5985], ["O", 0.834, 0.8311, 0.5682], ["O", 0.4643, 0.3238, 0.9104], ["O", 0.5443, 0.7737, 0.789], ["O", 0.9499, 0.9686, 0.637], ["O", 0.0141, 0.4863, 0.6616], ["O", 0.2861, 0.1171, 0.9064], ["O", 0.1574, 0.866, 0.5827], ["Ti", 0.9573, 0.8776, 0.92], ["O", 0.2786, 0.5089, 0.939], ["O", 0.4579, 0.2937, 0.7522], ["O", 0.1684, 0.7949, 0.5043], ["Ti", 0.78, 0.9512, 0.6065], ["O", 0.1036, 0.5934, 0.7263], ["O", 0.7021, 0.8033, 0.5009], ["O", 0.7196, 0.283, 0.5272], ["O", 0.0961, 0.6271, 0.5732], ["Ti", 0.4323, 0.9812, 0.6453], ["O", 0.0776, 0.7564, 0.6533], ["O", 0.8801, 0.6247, 0.8504], ["O", 0.9122, 0.2244, 0.6158], ["O", 0.099, 0.0181, 0.7377], ["O", 0.8656, 0.431, 0.8032], ["Ti", 0.8823, 0.7774, 0.8405], ["O", 0.6134, 0.5926, 0.4748], ["O", 0.5375, 0.3784, 0.6639], ["O", 0.8734, 0.6929, 0.701], ["O", 0.5347, 0.4356, 0.5152], ["Ti", 0.7694, 0.9241, 0.5186], ["Ti", 0.5952, 0.2199, 0.9215], ["O", 0.5054, 0.1905, 0.5298], ["O", 0.1932, 0.8038, 0.7601], ["Ti", 0.0896, 0.6837, 0.771], ["O", 0.4516, 0.961, 0.5114], ["Ti", 0.6612, 0.0367, 0.7017], ["Ti", 0.1651, 0.471, 0.6988], ["O", 0.5523, 0.1861, 0.9728], ["O", 0.7769, 0.8346, 0.803], ["O", 0.7924, 0.0761, 0.7345], ["Ti", 0.5415, 0.0412, 0.544], ["Ti", 0.5177, 0.8542, 0.7426], ["Ti", 0.0704, 0.6072, 0.6271], ["O", 0.713, 0.3127, 0.7472], ["O", 0.6337, 0.6628, 0.6205], ["O", 0.9511, 0.0134, 0.8048], ["O", 0.5122, 0.6798, 0.5507], ["O", 0.6739, 0.8795, 0.7298], ["Ti", 0.0762, 0.1905, 0.5245], ["Ti", 0.9753, 0.3545, 0.7639], ["Ti", 0.7868, 0.7, 0.5949], ["Ti", 0.475, 0.7035, 0.6035], ["O", 0.8933, 0.3853, 0.8794], ["O", 0.3942, 0.1281, 0.8192], ["Ti", 0.1562, 0.623, 0.9283], ["Ti", 0.1707, 0.2994, 0.8442], ["O", 0.2114, 0.547, 0.6472], ["Ti", 0.2124, 0.826, 0.6294], ["Ti", 0.5757, 0.3319, 0.716], ["O", 0.285, 0.9387, 0.6572], ["Ti", 0.7599, 0.3637, 0.847], ["O", 0.2904, 0.1428, 0.7377], ["O", 0.0894, 0.3533, 0.7268], ["O", 0.244, 0.7177, 0.9011], ["O", 0.3981, 0.9175, 0.8758], ["O", 0.753, 0.1667, 0.94], ["Ti", 0.8759, 0.5445, 0.681], ["O", 0.4447, 0.5534, 0.6257], ["Ti", 0.8203, 0.2119, 0.5693], ["O", 0.5112, 0.975, 0.6945], ["Ti", 0.2543, 0.1965, 0.6835], ["O", 0.6549, 0.0359, 0.4976], ["Ti", 0.6156, 0.5752, 0.5317], ["O", 0.1496, 0.1362, 0.9755], ["O", 0.6568, 0.9491, 0.5717], ["O", 0.6433, 0.6304, 0.9756], ["O", 0.2947, 0.6145, 0.5234], ["O", 0.8303, 0.3921, 0.9701], ["Ti", 0.0178, 0.1111, 0.6214], ["O", 0.7555, 0.218, 0.8266], ["O", 0.7915, 0.8193, 0.6427], ["O", 0.5921, 0.1076, 0.7643], ["O", 0.8907, 0.9424, 0.4864], ["O", 0.2613, 0.4372, 0.5729], ["O", 0.8774, 0.4604, 0.7303], ["O", 0.9474, 0.7397, 0.7781], ["O", 0.3822, 0.1502, 0.6595], ["O", 0.9312, 0.2092, 0.7621], ["Ti", 0.0675, 0.9953, 0.8431], ["Ti", 0.2267, 0.9501, 0.7627], ["Ti", 0.3312, 0.4352, 0.6195], ["O", 0.194, 0.3128, 0.9011], ["O", 0.7425, 0.4915, 0.6618], ["O", 0.0964, 0.0979, 0.4814], ["O", 0.0234, 0.8467, 0.8545], ["O", 0.1226, 0.1439, 0.6612], ["Ti", 0.3479, 0.8258, 0.9197], ["O", 0.7171, 0.6382, 0.7614], ["O", 0.2959, 0.3484, 0.8166], ["O", 0.3442, 0.4197, 0.4748], ["Ti", 0.9539, 0.0441, 0.7509], ["O", 0.4827, 0.8494, 0.6228], ["O", 0.9039, 0.6302, 0.6225], ["Ti", 0.4268, 0.1212, 0.7666], ["O", 0.7568, 0.617, 0.5491], ["O", 0.1277, 0.5432, 0.4784], ["Ti", 0.5758, 0.3143, 0.5492], ["O", 0.8822, 0.4288, 0.4755], ["O", 0.3518, 0.3338, 0.9851], ["O", 0.5899, 0.4827, 0.7365], ["O", 0.6946, 0.3344, 0.8982], ["Ti", 0.8029, 0.7829, 0.7521], ["O", 0.992, 0.2371, 0.9405], ["O", 0.4369, 0.5535, 0.7927], ["O", 0.2012, 0.9745, 0.8168], ["O", 0.8885, 0.9392, 0.9619], ["O", 0.9285, 0.2354, 0.5273], ["Ti", 0.7396, 0.4804, 0.7676], ["O", 0.0989, 0.1194, 0.5747]]}, "definitions": "The barrier for holes is the channel's valence edge less the insulator's, and that for electrons is the insulator's conduction edge less the channel's. By our own rule, the glass's valence edge passes over one filled level for every 20 anions, which in oxides usually puts it 0.2 to 0.7 eV under the highest, and with nitrogen can put it further. Its conduction edge passes over up to as many empty levels that are spread over fewer than ten atoms.", "run_times": ["r²SCAN and HSE06 on the channel's crystal in our DFT code (8 atoms): 279 s on 16 vCPUs (AMD EPYC).", "melt, quench and vibrations of the glass with PET-MAD, 6 runs (105 atoms): 1,273 to 3,228 s each on 4 vCPUs (AMD EPYC, Intel Xeon).", "r²SCAN relaxation of the glass in our DFT code, 6 runs (105 atoms): 143 to 1,404 s each on 16 vCPUs (AMD EPYC, Intel Xeon).", "levels of the glass in our DFT code, once with HSE06 and twice with dielectric-dependent PBE0, 6 runs (105 atoms): 282 to 732 s each on 16 vCPUs (AMD EPYC).", "melt and quench of the insulator on the channel with PET-MAD, 10 runs (244 atoms): 633 to 1,778 s each on 16 vCPUs (AMD EPYC, Intel Xeon).", "r²SCAN relaxation of the stack in our DFT code, 10 runs (244 atoms): 227 to 1,178 s each on 16 vCPUs (AMD EPYC, Intel Xeon)."]}